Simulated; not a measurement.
{"formula": "Y3Ir8In", "space_group": "R3m", "property": "plasma frequency and Fermi velocity", "method": {"name": "r²SCAN", "program": "The DFT code and BoltzTraP2 26.3.1", "known_error": "In our tests on 28 metals, its plasma frequencies missed the measured ones by 13% in the median and were mostly too high, most of all in the magnets Fe and FeSn, at 1.7 and 2.6 times the measured."}, "notes": ["BoltzTraP2 interpolated the bands from 728 irreducible k-points. The sums over the Fermi surface are at 300 K, without spin–orbit coupling. The plasma frequency is Drude's, unscreened. All electrons are taken to have one mean free path λ, which isn't calculated. Correlations that make electrons heavier are left out."], "values": {"plasma_frequency_eV": 2.87, "rms_fermi_velocity_1e5_m_per_s": 2.43, "resistivity_times_mean_free_path_1e-16_ohm_m2": 15.5, "lowest_plasma_frequency_eV": 2.86, "highest_plasma_frequency_eV": 2.9, "resistivity_times_mean_free_path_along_best_axis_1e-16_ohm_m2": 15.3, "resistivity_times_mean_free_path_along_worst_axis_1e-16_ohm_m2": 15.7}, "structure": {"cell": {"a": 5.31, "c": 26.023}, "sites": [["Y", "3a", 0, 0, 0], ["Y", "3a", 0, 0, 0.1276], ["Y", "3a", 0, 0, 0.5069], ["Ir", "3a", 0, 0, 0.3151], ["Ir", "3a", 0, 0, 0.8151], ["Ir", "9b", 0.167, 0.833, 0.3987], ["Ir", "9b", 0.1669, 0.8331, 0.8988], ["In", "3a", 0, 0, 0.6298]], "relaxed_in": "r²SCAN", "starting_structure": "a calculated one from the Alexandria database"}, "ground_state": {"method": "r²SCAN", "program": "dft", "energy_above_hull_meV_per_atom": 32, "magnetic_order": "none"}, "notes_on_the_results": {"notes": ["The plasma frequency is 2.86 eV in the ab plane and 2.90 along c, with a root mean square of 2.87. On their own k-mesh, these sums have 0.95 states per eV and atom at the Fermi level.", "The resistivity times λ is 15.7 × 10⁻¹⁶ Ω m² in the ab plane and 15.3 along c, with a harmonic mean of 15.5."]}, "run_times": {"this_property": ["r²SCAN single point with band energies (12 atoms, 256 k-points, bands at 48 k-points): 58 s on 4 vCPUs (Intel Xeon).", "r²SCAN single point with band energies, 6 runs (12 atoms, 256 k-points): from 19 s (bands at 132 k-points) to 73 s (bands at 320 k-points) on 16 vCPUs (Intel Xeon), summing to 4.7 min.", "BoltzTraP2, band interpolation and Boltzmann transport, 4 runs (12 atoms, 8 bands): from 3 s (48 irreducible k-points) to 8 s (728 irreducible k-points) on 4 vCPUs (AMD EPYC), summing to 21 s.", "Together these used 81 vCPU-minutes."]}}